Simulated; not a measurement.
{"material": "amorphous Al₀.₉La₀.₁O₁.₅ on monolayer MoTe₂", "family": "amorphous insulators on monolayer channels", "design": {"channel": "MoTe2", "host": "Al", "guest": "La", "share": 0.1, "nitrogen": 0}, "what": "one periodic stack of amorphous Al₀.₉La₀.₁O₁.₅ and monolayer MoTe₂, with two interfaces", "formula": "Al59La7Mo12H8O103Te24", "method": "A stack is periodic, with one perfect trigonal prismatic sheet of 12 formula units between the two faces of a film of the insulator. The film was melted and quenched alone by the learned potential PET-MAD, with every mass set to 25 u, and four hydrogens on each face, which extra anions balance (two H₂O in an oxide). Restraints kept it within 21 Å, the anions apart, and each hydrogen on an anion near its face. That potential, with D3's dispersion, laid the sheet on the film and set the stack's height. Then r²SCAN+rVV10 relaxed its atoms for up to about eight steps at Γ, and r²SCAN at one other k-point lined up the sheet and the film's middle by the potentials at their atoms. The insulator's edges are medians over 6 cells of the glass alone, which PET-MAD quenched and r²SCAN relaxed. They are from PBE0 with 1/ε∞ of exact exchange, in one snapshot of PET-MAD's zero-point and 300 K vibrations. The sheet is cut from the 2H crystal, as r²SCAN+rVV10 relaxes that. Its edges are the free sheet's in HSE06, each moved as spin–orbit coupling moves r²SCAN's. The code is our DFT code, but for the crystal, the spin–orbit shifts and the glass's ε∞, which are VASP's.", "check_against_measurements": {"summary": "This method failed its check, against 20 barriers for holes by photoemission on MoS₂ and WS₂ of one or more layers. A change of insulator was 1.31 eV off (root mean square), where 0.5 was allowed and predicting no change gives 1.28. The values were 1.0 eV off, and the worst, one each of TiO₂ and ZnO, 2.5 eV. Three changes of channel on silica were 0.95 eV off, against 0.57. Six conduction edges by internal photoemission were from 0.4 eV too low to 1.4 eV too high. These figures are from before hydrogen was tethered to the anions in the melt. The channel's gap, which the barrier for electrons subtracts, is unchecked, as are the density, the permittivity and the bonds.", "properties": {}}, "caveats": ["The barriers rest on the dipoles of the film's faces, which the potential and the assumed amount of hydrogen set, and the standard errors leave that out. The potential feels no long-range field, and nothing keeps a film unpolarised. So a stack's barriers are for the film's middle, between faces whose own can differ by 2 eV. An insulator that is grown on a sheet may meet it quite differently, and its screening of the sheet's gap isn't included.", "A stack has a gap if r²SCAN gives it over 0.3 eV at its one k-point. The others are averaged in, and the mean is unsound if they are the majority.", "By our own rule, a cell is partly crystallised if its cations' strongest Bragg peak is over half a perfect crystal's. Glassy ones have 0.15 to 0.4 of it, and some lie between.", "The hybrid's gaps of these glasses can miss those of real films by about 2 eV either way. Silica's is 9.9 eV against a measured 8.9 (Afanas'ev and Stesmans, 2000).", "The quick quench leaves defects in some films, such as molecules of water, or silicon with under four anions."], "this_stack": {"electron_barrier_ev": 1.763, "hole_barrier_ev": 3.926, "r2scan_gap_at_one_k_point_ev": 1.519}, "mean_of_all_stacks": {"electron_barrier_ev": 1.752, "hole_barrier_ev": 3.939, "percent_with_a_gap": 100.0}, "partly_crystallised": false, "strongest_bragg_peak_of_the_cations": 0.128, "closest_pair_across_without_hydrogen": {"atoms": "Te–Al", "angstrom": 3.09}, "hydrogens_on_no_anion": 0, "oxygens_with_two_or_more_hydrogens": 0, "quench_ps": 14.4, "structure_from_learned_potential": {"lattice_angstrom": [[12.271, 0.0, 0.0], [-6.135, 10.627, 0.0], [0.0, 0.0, 25.123]], "sites_fractional": [["Mo", 0.119, 0.6769, 0.0805], ["Te", 0.7888, 0.3451, 0.0069], ["Te", 0.7873, 0.3442, 0.1503], ["Mo", 0.2855, 0.012, 0.08], ["Te", 0.955, 0.679, 0.0079], ["Te", 0.9532, 0.6774, 0.1517], ["Mo", 0.1209, 0.1793, 0.0806], ["Te", 0.7887, 0.8447, 0.0079], ["Te", 0.7862, 0.8442, 0.1512], ["Mo", 0.2875, 0.5125, 0.0797], ["Te", 0.955, 0.1783, 0.0081], ["Te", 0.9531, 0.1783, 0.1513], ["Mo", 0.455, 0.8462, 0.0789], ["Te", 0.1212, 0.5124, 0.0079], ["Te", 0.1206, 0.5108, 0.1517], ["Mo", 0.4539, 0.3449, 0.0785], ["Te", 0.1198, 0.0134, 0.0088], ["Te", 0.1206, 0.0121, 0.1519], ["Mo", 0.6213, 0.6781, 0.079], ["Te", 0.286, 0.3453, 0.0086], ["Te", 0.2899, 0.3466, 0.1511], ["Mo", 0.7873, 0.0115, 0.0793], ["Te", 0.4543, 0.6779, 0.008], ["Te", 0.4554, 0.6805, 0.1499], ["Mo", 0.6215, 0.1783, 0.0784], ["Te", 0.2837, 0.8448, 0.0104], ["Te", 0.2882, 0.8453, 0.1511], ["Mo", 0.7891, 0.5116, 0.0788], ["Te", 0.4527, 0.1768, 0.0074], ["Te", 0.4541, 0.178, 0.1493], ["Mo", 0.9543, 0.845, 0.0802], ["Te", 0.6216, 0.5113, 0.0072], ["Te", 0.6217, 0.5094, 0.1492], ["Mo", 0.9547, 0.3452, 0.0793], ["Te", 0.6214, 0.0114, 0.0069], ["Te", 0.6208, 0.0123, 0.1504], ["O", 0.2864, 0.0077, 0.7128], ["O", 0.3044, 0.4964, 0.6078], ["Al", 0.9178, 0.7634, 0.3335], ["Al", 0.6605, 0.0814, 0.7091], ["O", 0.4962, 0.5694, 0.348], ["Al", 0.466, 0.1935, 0.5696], ["O", 0.0654, 0.5187, 0.326], ["O", 0.2992, 0.3719, 0.2849], ["O", 0.7751, 0.8954, 0.6812], ["Al", 0.4059, 0.3267, 0.6615], ["Al", 0.2683, 0.8577, 0.8847], ["La", 0.4296, 0.5803, 0.4352], ["O", 0.3156, 0.7425, 0.3506], ["Al", 0.4575, 0.5604, 0.5764], ["O", 0.5662, 0.6164, 0.7429], ["Al", 0.8762, 0.0764, 0.7098], ["La", 0.0586, 0.555, 0.5844], ["O", 0.2556, 0.1453, 0.7898], ["Al", 0.316, 0.4068, 0.8521], ["O", 0.6031, 0.1706, 0.3509], ["Al", 0.4372, 0.0963, 0.679], ["O", 0.4505, 0.4186, 0.8182], ["O", 0.1929, 0.905, 0.609], ["La", 0.9624, 0.0581, 0.5105], ["O", 0.036, 0.957, 0.6649], ["O", 0.0842, 0.3507, 0.6011], ["O", 0.6647, 0.8588, 0.8767], ["Al", 0.6738, 0.5334, 0.6144], ["Al", 0.4202, 0.8248, 0.7567], ["La", 0.0297, 0.347, 0.4215], ["O", 0.2481, 0.7316, 0.7543], ["Al", 0.1025, 0.1196, 0.6392], ["O", 0.5317, 0.681, 0.6344], ["O", 0.0717, 0.0669, 0.8629], ["Al", 0.1098, 0.7712, 0.4898], ["Al", 0.3945, 0.2539, 0.8241], ["Al", 0.6606, 0.3189, 0.3202], ["Al", 0.6289, 0.8483, 0.6437], ["O", 0.3319, 0.5431, 0.8759], ["O", 0.5032, 0.7842, 0.7127], ["Al", 0.3429, 0.6857, 0.8692], ["O", 0.4632, 0.6829, 0.5288], ["Al", 0.1552, 0.8736, 0.3611], ["O", 0.975, 0.6246, 0.7929], ["O", 0.8556, 0.7639, 0.7347], ["Al", 0.5516, 0.9066, 0.8729], ["O", 0.618, 0.5942, 0.5471], ["O", 0.0784, 0.886, 0.5104], ["Al", 0.3295, 0.8215, 0.411], ["O", 0.6353, 0.0364, 0.5238], ["Al", 0.1511, 0.9143, 0.6725], ["Al", 0.5788, 0.8605, 0.5232], ["O", 0.4678, 0.9686, 0.4125], ["Al", 0.8697, 0.827, 0.6709], ["O", 0.2261, 0.772, 0.5349], ["O", 0.8317, 0.1933, 0.6879], ["O", 0.7318, 0.0153, 0.7516], ["La", 0.6719, 0.0175, 0.3887], ["Al", 0.4594, 0.6255, 0.6973], ["O", 0.8266, 0.1737, 0.4455], ["Al", 0.0472, 0.9151, 0.8632], ["O", 0.1135, 0.294, 0.4957], ["O", 0.4033, 0.8336, 0.9072], ["O", 0.0672, 0.3469, 0.705], ["O", 0.3115, 0.2687, 0.8837], ["O", 0.8662, 0.16, 0.5566], ["O", 0.1042, 0.0881, 0.4474], ["O", 0.0494, 0.7349, 0.3244], ["O", 0.8849, 0.7997, 0.8522], ["O", 0.1045, 0.4872, 0.7962], ["Al", 0.9227, 0.2305, 0.6173], ["Al", 0.6629, 0.3563, 0.7167], ["Al", 0.1067, 0.1467, 0.8022], ["Al", 0.223, 0.5813, 0.3298], ["O", 0.3068, 0.9866, 0.3452], ["O", 0.4635, 0.916, 0.2688], ["O", 0.7924, 0.7122, 0.6191], ["O", 0.7357, 0.4814, 0.5619], ["O", 0.5025, 0.322, 0.5311], ["O", 0.0723, 0.2004, 0.3588], ["O", 0.3033, 0.5003, 0.7146], ["O", 0.5426, 0.4671, 0.4447], ["Al", 0.9802, 0.7562, 0.7617], ["Al", 0.643, 0.7108, 0.3271], ["O", 0.339, 0.0784, 0.5339], ["O", 0.3371, 0.9622, 0.8272], ["O", 0.5043, 0.4647, 0.6264], ["O", 0.3488, 0.7226, 0.4529], ["O", 0.7949, 0.7646, 0.3025], ["O", 0.6866, 0.8608, 0.5743], ["Al", 0.9278, 0.3735, 0.6971], ["O", 0.035, 0.919, 0.36], ["O", 0.3293, 0.3313, 0.3946], ["O", 0.5045, 0.2117, 0.8122], ["O", 0.0734, 0.7693, 0.7037], ["O", 0.8547, 0.6223, 0.3719], ["O", 0.6982, 0.4784, 0.7709], ["Al", 0.5656, 0.0291, 0.5882], ["O", 0.2422, 0.7249, 0.6375], ["Al", 0.3099, 0.857, 0.5948], ["O", 0.2296, 0.4695, 0.3734], ["Al", 0.7053, 0.5537, 0.4027], ["O", 0.4366, 0.2, 0.4164], ["O", 0.4484, 0.8608, 0.5625], ["O", 0.4948, 0.3489, 0.7204], ["O", 0.8607, 0.9717, 0.4081], ["O", 0.1793, 0.8107, 0.4239], ["O", 0.8213, 0.3477, 0.5193], ["Al", 0.1568, 0.6851, 0.6951], ["Al", 0.326, 0.7028, 0.5208], ["O", 0.9877, 0.0844, 0.7556], ["O", 0.9916, 0.619, 0.5084], ["Al", 0.1227, 0.6303, 0.8037], ["O", 0.5996, 0.0571, 0.8566], ["Al", 0.4419, 0.7856, 0.3035], ["La", 0.7118, 0.826, 0.7796], ["O", 0.8277, 0.4212, 0.3145], ["Al", 0.9585, 0.5605, 0.3531], ["Al", 0.5564, 0.4787, 0.7648], ["O", 0.3463, 0.6236, 0.2801], ["O", 0.428, 0.9972, 0.6275], ["Al", 0.7569, 0.8294, 0.4406], ["O", 0.62, 0.4175, 0.3574], ["O", 0.8777, 0.3571, 0.6237], ["O", 0.1884, 0.3193, 0.8061], ["O", 0.1463, 0.8829, 0.9008], ["O", 0.4613, 0.7862, 0.8195], ["Al", 0.1982, 0.397, 0.6567], ["O", 0.8228, 0.8224, 0.5012], ["Al", 0.4792, 0.3493, 0.3936], ["O", 0.9635, 0.1203, 0.6459], ["O", 0.7067, 0.4296, 0.654], ["Al", 0.7379, 0.7523, 0.5582], ["O", 0.4977, 0.9921, 0.7496], ["O", 0.9439, 0.4787, 0.4175], ["Al", 0.8726, 0.4857, 0.477], ["O", 0.4099, 0.1966, 0.6356], ["O", 0.5879, 0.8224, 0.3327], ["O", 0.596, 0.1896, 0.702], ["Al", 0.1673, 0.4171, 0.7597], ["Al", 0.0222, 0.0471, 0.3873], ["Al", 0.4163, 0.5263, 0.2866], ["O", 0.6928, 0.6957, 0.4006], ["O", 0.6326, 0.9965, 0.6457], ["Al", 0.447, 0.086, 0.3794], ["Al", 0.7454, 0.3555, 0.5918], ["Al", 0.8305, 0.4729, 0.7972], ["Al", 0.2493, 0.0004, 0.7817], ["Al", 0.6229, 0.4663, 0.5079], ["O", 0.3564, 0.4395, 0.5209], ["O", 0.6004, 0.2995, 0.2566], ["O", 0.0919, 0.8925, 0.7951], ["O", 0.204, 0.6979, 0.862], ["Al", 0.2261, 0.3278, 0.346], ["O", 0.6126, 0.1983, 0.5839], ["Al", 0.776, 0.1841, 0.5098], ["O", 0.1355, 0.0995, 0.573], ["O", 0.8172, 0.3755, 0.7425], ["O", 0.8221, 0.4299, 0.8623], ["O", 0.6302, 0.8538, 0.4572], ["O", 0.1948, 0.5447, 0.5247], ["La", 0.299, 0.2368, 0.4821], ["Al", 0.1836, 0.9896, 0.5545], ["O", 0.7484, 0.5075, 0.4618], ["Al", 0.205, 0.412, 0.5454], ["Al", 0.5033, 0.0718, 0.8124], ["O", 0.5657, 0.633, 0.2565], ["O", 0.0375, 0.5361, 0.6839], ["O", 0.2358, 0.2671, 0.6627], ["H", 0.8735, 0.3982, 0.2903], ["H", 0.531, 0.2171, 0.2492], ["H", 0.6228, 0.6147, 0.2375], ["H", 0.4028, 0.9412, 0.2779], ["H", 0.2279, 0.1939, 0.8902], ["H", 0.764, 0.3449, 0.8725], ["H", 0.8455, 0.7317, 0.8775], ["H", 0.7304, 0.8889, 0.9032]]}, "structure_after_r2scan": {"lattice_angstrom": [[12.271, 0.0, 0.0], [-6.135, 10.627, 0.0], [0.0, 0.0, 25.123]], "sites_fractional": [["Mo", 0.0969, 0.6714, 0.0777], ["Te", 0.7686, 0.3407, 0.0053], ["Te", 0.7691, 0.3414, 0.1474], ["Mo", 0.2658, 0.0103, 0.0775], ["Te", 0.935, 0.6754, 0.0046], ["Te", 0.9329, 0.6731, 0.1498], ["Mo", 0.0986, 0.1737, 0.0782], ["Te", 0.7699, 0.8419, 0.0074], ["Te", 0.768, 0.8412, 0.1484], ["Mo", 0.2675, 0.5114, 0.0777], ["Te", 0.9354, 0.1748, 0.0049], ["Te", 0.9344, 0.1759, 0.15], ["Mo", 0.4382, 0.8437, 0.0778], ["Te", 0.1016, 0.5088, 0.005], ["Te", 0.1004, 0.5076, 0.1499], ["Mo", 0.435, 0.3403, 0.0761], ["Te", 0.1002, 0.0101, 0.006], ["Te", 0.1006, 0.0083, 0.1503], ["Mo", 0.6004, 0.6724, 0.077], ["Te", 0.2655, 0.3428, 0.0072], ["Te", 0.2693, 0.343, 0.1483], ["Mo", 0.7696, 0.0112, 0.0775], ["Te", 0.4352, 0.6758, 0.0065], ["Te", 0.4364, 0.6768, 0.1488], ["Mo", 0.6, 0.1734, 0.0766], ["Te", 0.2667, 0.8416, 0.0094], ["Te", 0.267, 0.8414, 0.1485], ["Mo", 0.769, 0.5093, 0.0761], ["Te", 0.433, 0.1729, 0.0044], ["Te", 0.4335, 0.1741, 0.148], ["Mo", 0.9375, 0.8412, 0.0778], ["Te", 0.601, 0.5074, 0.0042], ["Te", 0.6016, 0.505, 0.1471], ["Mo", 0.9371, 0.3413, 0.0767], ["Te", 0.6031, 0.0081, 0.0057], ["Te", 0.6033, 0.0107, 0.1496], ["O", 0.2904, 0.0087, 0.7134], ["O", 0.3087, 0.4972, 0.6084], ["Al", 0.9216, 0.7629, 0.3341], ["Al", 0.6645, 0.0821, 0.7094], ["O", 0.5014, 0.5682, 0.3484], ["Al", 0.47, 0.1929, 0.5698], ["O", 0.0683, 0.5174, 0.327], ["O", 0.3058, 0.3718, 0.2857], ["O", 0.7803, 0.8972, 0.6812], ["Al", 0.4104, 0.3272, 0.6618], ["Al", 0.2713, 0.8598, 0.8867], ["La", 0.4346, 0.5815, 0.4354], ["O", 0.3189, 0.7415, 0.3515], ["Al", 0.462, 0.5611, 0.5772], ["O", 0.5708, 0.6177, 0.7441], ["Al", 0.8811, 0.0776, 0.7095], ["La", 0.063, 0.5557, 0.5849], ["O", 0.2604, 0.1471, 0.7898], ["Al", 0.32, 0.4079, 0.8529], ["O", 0.6083, 0.1715, 0.3511], ["Al", 0.4413, 0.0969, 0.6795], ["O", 0.4541, 0.4186, 0.8187], ["O", 0.1979, 0.9066, 0.6097], ["La", 0.9655, 0.0584, 0.5104], ["O", 0.0395, 0.9575, 0.6651], ["O", 0.0887, 0.3519, 0.6014], ["O", 0.6689, 0.8614, 0.8767], ["Al", 0.6781, 0.5334, 0.6152], ["Al", 0.4239, 0.8256, 0.7579], ["La", 0.034, 0.3483, 0.4216], ["O", 0.2516, 0.7315, 0.7553], ["Al", 0.1068, 0.1203, 0.6393], ["O", 0.5354, 0.6818, 0.6354], ["O", 0.0758, 0.0703, 0.8625], ["Al", 0.1133, 0.7705, 0.4902], ["Al", 0.3982, 0.2541, 0.8253], ["Al", 0.663, 0.3193, 0.3198], ["Al", 0.6339, 0.8488, 0.6441], ["O", 0.3366, 0.5457, 0.8751], ["O", 0.5074, 0.785, 0.7142], ["Al", 0.3476, 0.6891, 0.8707], ["O", 0.4677, 0.6831, 0.5294], ["Al", 0.1587, 0.8725, 0.3612], ["O", 0.9792, 0.6264, 0.7933], ["O", 0.8591, 0.7647, 0.7354], ["Al", 0.5562, 0.9102, 0.8748], ["O", 0.622, 0.5949, 0.5474], ["O", 0.0808, 0.8837, 0.5116], ["Al", 0.3336, 0.8224, 0.4113], ["O", 0.6394, 0.0363, 0.5241], ["Al", 0.155, 0.9152, 0.6731], ["Al", 0.5831, 0.8606, 0.5234], ["O", 0.472, 0.9695, 0.413], ["Al", 0.8736, 0.8275, 0.6717], ["O", 0.2304, 0.7728, 0.5354], ["O", 0.8361, 0.1942, 0.6878], ["O", 0.7367, 0.0172, 0.7517], ["La", 0.6752, 0.0179, 0.3886], ["Al", 0.4639, 0.6268, 0.6986], ["O", 0.8312, 0.1728, 0.4461], ["Al", 0.0498, 0.918, 0.8634], ["O", 0.1183, 0.2956, 0.4959], ["O", 0.4073, 0.8369, 0.9081], ["O", 0.0716, 0.3485, 0.7052], ["O", 0.315, 0.269, 0.8841], ["O", 0.8703, 0.1614, 0.5566], ["O", 0.1079, 0.0875, 0.4477], ["O", 0.0524, 0.7334, 0.325], ["O", 0.8865, 0.8041, 0.8522], ["O", 0.1059, 0.4876, 0.7963], ["Al", 0.9272, 0.2317, 0.6173], ["Al", 0.6668, 0.3566, 0.7174], ["Al", 0.1117, 0.1493, 0.8018], ["Al", 0.2261, 0.5809, 0.3302], ["O", 0.3108, 0.9839, 0.3458], ["O", 0.4652, 0.9162, 0.2709], ["O", 0.7963, 0.7124, 0.6199], ["O", 0.7395, 0.4817, 0.5625], ["O", 0.507, 0.3215, 0.5313], ["O", 0.0772, 0.2, 0.3592], ["O", 0.3074, 0.501, 0.7153], ["O", 0.5463, 0.4671, 0.4452], ["Al", 0.9842, 0.7576, 0.7621], ["Al", 0.6469, 0.7106, 0.3272], ["O", 0.3425, 0.0777, 0.5342], ["O", 0.3407, 0.9638, 0.8282], ["O", 0.5089, 0.4652, 0.6266], ["O", 0.3546, 0.7248, 0.4535], ["O", 0.7986, 0.7635, 0.3031], ["O", 0.6908, 0.8607, 0.5747], ["Al", 0.9321, 0.3745, 0.6974], ["O", 0.0395, 0.9188, 0.36], ["O", 0.3332, 0.3334, 0.396], ["O", 0.5077, 0.2122, 0.812], ["O", 0.0776, 0.7702, 0.7042], ["O", 0.8579, 0.622, 0.3725], ["O", 0.7024, 0.4783, 0.7717], ["Al", 0.5698, 0.0289, 0.5886], ["O", 0.2464, 0.7256, 0.6382], ["Al", 0.3142, 0.8576, 0.5955], ["O", 0.234, 0.4696, 0.374], ["Al", 0.7086, 0.5535, 0.4032], ["O", 0.4394, 0.2, 0.4157], ["O", 0.4522, 0.8609, 0.5628], ["O", 0.4999, 0.3506, 0.7205], ["O", 0.8655, 0.9718, 0.4086], ["O", 0.1826, 0.8099, 0.4244], ["O", 0.8237, 0.3474, 0.5193], ["Al", 0.1606, 0.6851, 0.6959], ["Al", 0.3307, 0.7036, 0.5214], ["O", 0.9931, 0.0864, 0.755], ["O", 0.9962, 0.6175, 0.5085], ["Al", 0.1259, 0.6311, 0.8054], ["O", 0.6044, 0.0595, 0.8569], ["Al", 0.4447, 0.7848, 0.304], ["La", 0.7156, 0.8292, 0.7807], ["O", 0.8301, 0.4226, 0.3135], ["Al", 0.9606, 0.5591, 0.3531], ["Al", 0.5607, 0.4793, 0.7655], ["O", 0.3499, 0.6226, 0.2813], ["O", 0.4326, 0.9983, 0.6277], ["Al", 0.7613, 0.8296, 0.4408], ["O", 0.6243, 0.4176, 0.3582], ["O", 0.8822, 0.3584, 0.6237], ["O", 0.1926, 0.3212, 0.8065], ["O", 0.149, 0.8861, 0.9007], ["O", 0.4657, 0.7894, 0.8208], ["Al", 0.2025, 0.3982, 0.6572], ["O", 0.827, 0.8234, 0.5016], ["Al", 0.4826, 0.35, 0.3936], ["O", 0.9679, 0.1211, 0.6455], ["O", 0.7107, 0.4293, 0.6546], ["Al", 0.7424, 0.7524, 0.5585], ["O", 0.5009, 0.9926, 0.7501], ["O", 0.9446, 0.4766, 0.4175], ["Al", 0.8753, 0.4853, 0.4773], ["O", 0.4146, 0.1973, 0.6358], ["O", 0.5908, 0.8216, 0.3337], ["O", 0.6005, 0.1904, 0.7021], ["Al", 0.1708, 0.4187, 0.7603], ["Al", 0.0267, 0.0471, 0.3874], ["Al", 0.4216, 0.5265, 0.2867], ["O", 0.6964, 0.6956, 0.4013], ["O", 0.6359, 0.9958, 0.6462], ["Al", 0.4517, 0.0862, 0.3792], ["Al", 0.7492, 0.3559, 0.5923], ["Al", 0.8356, 0.4738, 0.7974], ["Al", 0.2531, 0.0015, 0.7825], ["Al", 0.6267, 0.4669, 0.5086], ["O", 0.3613, 0.4398, 0.5219], ["O", 0.5968, 0.2993, 0.2573], ["O", 0.0952, 0.8944, 0.7953], ["O", 0.2082, 0.7003, 0.863], ["Al", 0.2307, 0.3275, 0.3464], ["O", 0.617, 0.1983, 0.5842], ["Al", 0.7791, 0.1842, 0.51], ["O", 0.1393, 0.0994, 0.5729], ["O", 0.8215, 0.376, 0.7428], ["O", 0.8323, 0.4323, 0.8623], ["O", 0.6351, 0.8545, 0.4576], ["O", 0.1996, 0.5455, 0.525], ["La", 0.3033, 0.2374, 0.4826], ["Al", 0.187, 0.9888, 0.5548], ["O", 0.7526, 0.5095, 0.4627], ["Al", 0.2099, 0.4128, 0.5459], ["Al", 0.5071, 0.0726, 0.813], ["O", 0.5701, 0.6363, 0.257], ["O", 0.0404, 0.537, 0.684], ["O", 0.2403, 0.2678, 0.6622], ["H", 0.8752, 0.4014, 0.2879], ["H", 0.5309, 0.2163, 0.248], ["H", 0.6281, 0.6211, 0.2371], ["H", 0.4011, 0.9373, 0.2793], ["H", 0.2312, 0.1947, 0.8909], ["H", 0.778, 0.3483, 0.8749], ["H", 0.8459, 0.7378, 0.8781], ["H", 0.7351, 0.8882, 0.9028]]}, "definitions": "The barrier for holes is the channel's valence edge less the insulator's, and that for electrons is the insulator's conduction edge less the channel's. By our own rule, the glass's valence edge passes over one filled level for every 20 anions, which in oxides usually puts it 0.2 to 0.7 eV under the highest, and with nitrogen can put it further. Its conduction edge passes over up to as many empty levels that are spread over fewer than ten atoms.", "run_times": ["r²SCAN and HSE06 on the channel in our DFT code, 2 runs (3 to 12 atoms): 17 to 235 s each on 16 vCPUs (AMD EPYC, Intel Xeon).", "melt, quench and vibrations of the glass with PET-MAD, 6 runs (120 atoms): 2,777 to 2,895 s each on 4 vCPUs (AMD EPYC).", "r²SCAN relaxation of the glass in our DFT code, 6 runs (120 atoms): 106 to 367 s each on 16 vCPUs (AMD EPYC, Intel Xeon).", "levels of the glass in our DFT code, once with HSE06 and twice with dielectric-dependent PBE0, 6 runs (120 atoms): 172 to 497 s each on 16 vCPUs (AMD EPYC, Intel Xeon).", "melt and quench of the film with PET-MAD, 16 runs (177 atoms): 2,687 to 3,466 s each on 4 vCPUs (AMD EPYC).", "relaxation of the sheet on the film with PET-MAD and D3, 16 runs (213 atoms): 375 to 1,069 s each on 4 vCPUs (AMD EPYC, Intel Xeon).", "r²SCAN+rVV10 relaxation of the stack in our DFT code, 16 runs (213 atoms): 80 to 313 s each on 16 vCPUs (AMD EPYC, Intel Xeon)."]}